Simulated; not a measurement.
{"formula": "Cs3Sb2", "space_group": "C2/c", "property": "Bader charges", "method": {"name": "r²SCAN+rVV10, with Bader's analysis of the density", "program": "our DFT code", "known_error": "In our tests on over 100 crystals, our DFT code's and VASP's mean charges of an element differed by 0.01 e in the median, and by about 0.3 e at most, in perchlorates, where our DFT code's match a calculation with all the electrons."}, "notes": ["A Bader charge is not an oxidation state: in a salt it's usually smaller, and in an alloy it also counts how the atoms share the space.", "Our own script averages the atoms' charges, and gives any maximum of the density on a bond between two like atoms of a non-metal or metalloid to those atoms.", "Electrons between the atoms, as in an electride, count as an atom's unless the density has a maximum there.", "The values leave out spin–orbit coupling."], "caution": "The crystal's structure or ground state is in some doubt; see the notes after the results.", "values": {"mean_charges_e": {"Cs": 0.68, "Sb": -1.02}, "mean_basin_volumes_Å3": {"Cs": 42.0, "Sb": 55.9}}, "structure": {"cell": {"a": 9.866, "b": 10.001, "c": 10.027, "beta": 103.63}, "sites": [["Cs", "4e", 0, 0.1641, 0.25], ["Cs", "8f", 0.2148, 0.4533, 0.988], ["Sb", "8f", 0.0919, 0.2191, 0.6644]], "relaxed_in": "r²SCAN+rVV10", "starting_structure": "a calculated one, made by putting other elements into a structure from the Materials Project or the Crystallography Open Database and relaxing it with the learned potential PET-OMat"}, "ground_state": {"method": "r²SCAN+rVV10", "program": "our DFT code", "energy_above_hull_meV_per_atom": 21, "magnetic_order": "ferromagnetic", "kind_of_order_is_decided_in_this_method": false}, "notes_on_the_results": {"notes": ["The remaining notes are on the crystal's structure and ground state.", "The magnetic order is undecided, since a rougher run with opposed spins, which are slight within the atomic spheres, ended near or below parallel spins and wasn't followed up. DFT often gives a metal weak moments that the real one lacks, so this one's may not be real."]}, "run_times": {"this_property": ["Our DFT code, r²SCAN+rVV10 single point with Bader charges (10 atoms, 196 k-points, spin-polarised): 2.2 min on 16 vCPUs (Intel Xeon)."]}}